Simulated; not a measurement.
{"formula": "PrCrB4", "space_group": "Pbam", "property": "Bader charges", "method": {"name": "r²SCAN, with Bader's analysis of the density", "program": "our DFT code", "known_error": "In our tests on ten compounds of lanthanides with 4f in the core, our DFT code's charge on the lanthanide was 0.03 to 0.08 e higher than VASP's, and no other element's differed by more."}, "notes": ["A Bader charge is not an oxidation state: in a salt it's usually smaller, and in an alloy it also counts how the atoms share the space.", "Our own script averages the atoms' charges, and gives any maximum of the density on a bond between two like atoms of a non-metal or metalloid to those atoms.", "Electrons between the atoms, as in an electride, count as an atom's unless the density has a maximum there.", "The remaining notes are on the crystal's structure and ground state.", "Pr is calculated as trivalent, with its 4f electrons held in the core, so their moment and levels are left out. Its PAW file is pslibrary's, regenerated with an added f projector that was set by agreement with VASP.", "r²SCAN can give a metal moments that are too large, or that the real one lacks, and can choose the wrong order."], "structure": {"cell": {"a": 6.087, "b": 11.78, "c": 3.59}, "sites": [["Pr", "4g", 0.1216, 0.1518, 0], ["Cr", "4g", 0.124, 0.4181, 0], ["B", "4h", 0.0249, 0.6874, 0.5], ["B", "4h", 0.1108, 0.5449, 0.5], ["B", "4h", 0.1431, 0.9671, 0.5], ["B", "4h", 0.2242, 0.8178, 0.5]], "relaxed_in": "r²SCAN", "starting_structure": "a calculated one from the Materials Project"}, "values": {"mean_charges_e": {"Pr": 1.6, "Cr": 0.91, "B": -0.63}, "mean_basin_volumes_Å3": {"Pr": 16.5, "Cr": 10.0, "B": 9.5}}, "ground_state": {"method": "r²SCAN", "program": "our DFT code", "energy_above_hull_meV_per_atom": 0, "magnetic_order_without_4f_moments": "antiferromagnetic"}, "run_times": {"this_property": ["Our DFT code, r²SCAN single point with Bader charges (24 atoms, 360 k-points, spin-polarised): 1.8 min on 16 vCPUs (AMD EPYC)."]}}